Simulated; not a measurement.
{"property": "energy of a planar fault", "host": "Sc", "host_structure": "hcp", "fault": "inclusion of four cubically stacked layers on (0 0 0 1)", "series": ["The inclusion of four cubically stacked layers on (0 0 0 1) in hcp crystals", "Planar faults in hcp Sc"], "definition": "The energy is the excess over the perfect crystal, for each unit of the fault's area. The energy is the whole inclusion's, with both its faces.", "method": "r²SCAN, with plane waves and PAW, in a periodic cell of 12 atoms with no vacuum, and one fault in its 31 Å. The stacking defines the structure, so none was searched for. The atoms and the cell relaxed along the normal, keeping the threefold symmetry. The plane waves faded out smoothly about a cutoff of 330 eV, with Gaussian smearing of 0.2 eV, and energies are taken to zero width. It was relaxed on 18×18×3 (generalised) k-points, and its energy is on 33×33×6 (generalised). r²SCAN gives the perfect crystal a moment of up to 0.64 μB an atom, though it isn't a magnet, so every run was without spin. PBEsol, RPBE and LDA repeated it as single points on r²SCAN's structures, at 300, 300 and 300 eV. The structures were scaled by 0.983 for PBEsol, 1.009 for RPBE and 0.967 for LDA, which brings the pure host to that functional's own volume. There is no spin–orbit coupling, and no vibration or temperature. Neighbours are listed out to 3.95 Å, or to 1.22 times the nearest one's distance if that is more.", "known_errors": "Against measured intrinsic faults in eight fcc metals, three of them from compilations, the median error was 7% (11 mJ/m²) in r²SCAN, 9% in PBEsol and 21% in RPBE. Other stackings weren't checked, nor any hcp metal but Co. Cells half as long again moved 14 faults' energies by 1.2 mJ/m² (0.5%) on average, and at most by 9 (2.5%). A metal's expansion is an estimate, corrected by the finer mesh's stress and a guessed stiffness, and can differ by 0.05 Å from its relaxed structure's.", "fault_energy_mJ_per_m2": {"r2SCAN": 403, "PBEsol": 353, "RPBE": 343, "LDA": 318}, "agreement": "The methods agree on the sign. They span 85, or 24% of their mean size.", "at_the_fault_r2SCAN": {"energy_for_each_cell_of_the_plane_meV": 241.3, "area_of_that_cell_ang2": 9.6, "on_the_coarser_mesh_mJ_per_m2": 403, "expansion_along_the_normal_ang": 0.23, "before_relaxing_mJ_per_m2": 424, "layers_by_cubic_or_hexagonal_stacking": "hhhhcccchhhh", "nearest_inequivalent_atoms": [{"element": "Sc", "height_ang": -4.0, "stacking": "cubic", "neighbours_ang": "3 Sc at 3.256, 3 Sc at 3.291, 6 Sc at 3.329"}, {"element": "Sc", "height_ang": -1.33, "stacking": "cubic", "neighbours_ang": "3 Sc at 3.286, 3 Sc at 3.291, 6 Sc at 3.329"}]}, "perfect_crystal_r2SCAN": {"space_group": "P6_3/mmc (194)", "unstrained_cell_to_which_the_indices_refer": {"a_ang": 3.329, "b_ang": 3.329, "c_ang": 5.202, "alpha": 90.0, "beta": 90.0, "gamma": 120.0}, "bulk_modulus_at_fixed_shape_and_sites_GPa": 55, "atoms": [{"element": "Sc", "neighbours_ang": "6 Sc at 3.234, 6 Sc at 3.329"}]}, "structure_r2SCAN": {"space_group": "R-3m (166)", "cell_ang": [[3.329, 0.0, 0.0], [1.664, 2.883, 0.0], [-1.664, 0.961, 31.448]], "atoms_ang": ["Sc 0.000 0.000 -0.117", "Sc 3.329 1.922 2.484", "Sc 1.664 2.883 5.087", "Sc 3.329 1.922 7.674", "Sc 1.664 2.883 10.302", "Sc 1.664 0.961 12.974", "Sc 0.000 1.922 15.639", "Sc 1.664 2.883 18.311", "Sc 1.664 0.961 20.939", "Sc 1.664 2.883 23.526", "Sc 1.664 0.961 26.128", "Sc 1.664 2.883 28.730"]}, "run_times": ["r²SCAN relaxation of the perfect crystal, in the DFT code (2 atoms): 36 s on 8 vCPUs (AMD EPYC).", "r²SCAN relaxation of a fault, with single points of it and of the perfect crystal, in the DFT code (12 atoms): 135 s on 16 vCPUs (Intel Xeon).", "PBEsol search for the perfect crystal's volume, in the DFT code (2 atoms): 21 s on 8 vCPUs (Intel Xeon).", "PBEsol single points on r²SCAN's structures, in the DFT code (12 atoms): 49 s on 16 vCPUs (Intel Xeon).", "RPBE search for the perfect crystal's volume, in the DFT code (2 atoms): 21 s on 8 vCPUs (Intel Xeon).", "RPBE single points on r²SCAN's structures, in the DFT code (12 atoms): 58 s on 16 vCPUs (Intel Xeon).", "LDA search for the perfect crystal's volume, in the DFT code (2 atoms): 22 s on 8 vCPUs (Intel Xeon).", "LDA single points on r²SCAN's structures, in the DFT code (12 atoms): 26 s on 16 vCPUs (AMD EPYC)."]}